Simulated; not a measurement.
{"formula": "CrMnAs2", "space_group": "Pmma", "property": "magnetic ground state among collinear orders", "method": {"name": "r²SCAN", "program": "dft", "known_error": "On metals of V to Ni other than oxides and halides in our tests, it told rightly whether a magnet has a net moment or is an antiferromagnet in 82 of 96, made strong magnets' net moments 14% too large on average, and gave moments to 13 of 22 that have no magnetic order. Its competing phases and elements may have used any of our builds. Put on one zero, their energies agreed within 0.13 meV per atom in nine of ten, but about one magnetic run in fifty ended in another state."}, "notes": ["The moments are spins alone, and a site's is that within a sphere whose radius is about 0.4 of its atom's shortest bond.", "A label such as As1 counts that element's sites, in the structure's order.", "The polarisation is averaged over about 0.1 eV.", "Moments that are too large can reverse the polarisation's sign, as they do in iron.", "r²SCAN puts the magnetic metals Cr, Fe and Co too low in energy beside many of their compounds, so one that has been made can seem unstable, most of all where that element is among its competing phases.", "In our tests r²SCAN made most magnetic metals' net moments too large, a few by over half. A weak moment can be several times too large, and even a large one may not be real."], "caution": "Some of these results are doubtful; see the notes after them.", "values": {"magnetic_order": "ferromagnetic", "kind_of_order_is_decided_in_this_method": true, "net_moment_μB_per_formula_unit": 6.87, "magnetisation_T": 1.15, "site_moments_μB": {"Cr": 3.16, "Mn": 3.77, "As1": -0.18, "As2": -0.22}, "spin_polarisation_at_fermi_level_percent": 40, "list_of_orders": [{"order": "parallel spins", "energy_meV_per_magnetic_atom": 0}, {"order": "spins opposed in all of the Cr–Cr pairs at 2.95 Å, none of the Mn–Mn pairs at 2.95 Å and half of the Cr–Mn pairs at 3.68 Å", "energy_meV_per_magnetic_atom": 44}, {"order": "spins opposed in all of the Cr–Cr pairs at 2.95 Å, all of the Mn–Mn pairs at 2.95 Å and half of the Cr–Mn pairs at 3.68 Å", "energy_meV_per_magnetic_atom": 49}, {"order": "Cr opposed to Mn (spins opposed in none of the Cr–Cr pairs at 2.95 Å, none of the Mn–Mn pairs at 2.95 Å and all of the Cr–Mn pairs at 3.68 Å)", "energy_meV_per_magnetic_atom": 112}]}, "structure": {"cell": {"a": 5.902, "b": 3.69, "c": 6.371}, "sites": [["Cr", "2a", 0, 0, 0], ["Mn", "2d", 0, 0.5, 0.5], ["As", "2e", 0.25, 0, 0.331], ["As", "2f", 0.25, 0.5, 0.835]], "relaxed_in": "r²SCAN", "starting_structure": "a calculated one from the Open Quantum Materials Database"}, "ground_state": {"method": "r²SCAN", "program": "dft", "energy_above_hull_meV_per_atom": 18}, "notes_on_the_results": {"notes": ["By their coarse meshes of k-points, the list's energies can be several meV off.", "The crystal's relaxation began in space group Pmc2_1 with 8 atoms in the primitive cell, and ended within 0.03 Å of the higher symmetry of space group Pmma.", "The crystal lies 18 meV per atom above another structure of this formula, one from OQMD in space group Pnnm.", "This is the lowest state found from 23 collinear starts. The list's distances and energies, per Cr or Mn atom, are from rougher runs with fewer k-points, on the structure relaxed from parallel spins. With the two compared states relaxed and with the full k-points, the best other state of short period (spins opposed in all of the Cr–Cr pairs at 2.95 Å, all of Mn–Mn at 2.95 Å and half of Cr–Mn at 3.68 Å) lies 40 meV per Cr or Mn atom higher. An order that turns over less often, as with two layers up and two down, or unevenly, as with one spin in four, lies closer to parallel spins, at +30 meV per Cr or Mn atom with the full k-points, but isn't counted as the best other state. The list leaves out further states, from +56 up."]}}